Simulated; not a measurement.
{"material": "amorphous SiO₂/largely crystalline HfO₂ with an oxide layer of B, at 3.6×10¹⁴ cations/cm²", "family": "thinner and thicker dipole layers between amorphous silica and largely crystalline hafnia", "design": {"dopant": "B", "codopant": null, "share": 50, "cations": 4}, "added_cations_1e14_per_cm2": {"B": 3.63}, "method": "Learned potentials made this structure. NEP89 quenched the two films, and PET-MAD relaxed them, and then, with every mass set to 25 u, melted the middle of the stack at 5000 K, held it at 3200 K for 4.5 ps, cooled it to 1400 K in 9 ps and then to 100 K, and relaxed it. r²SCAN at 500 eV (PAW, Γ point, dipole correction) then relaxed it for up to 12 steps, towards 0.12 eV/Å. Atoms tagged 0 stayed where the potentials put them, and those tagged 2 moved as one body. The undoped stacks' and crystalline oxides' values were calculated beforehand in the DFT code, with the same PAW files. A threshold shift is the vacuum step of a blank, which is the same stack with a layer of HfO₂, less this stack's. The blank's layer has as many cations as this one. What HSE06 adds to the blank is taken from a blank with eight. No cell was tested for whether bonds still join the silica to the hafnia.", "check_against_measurements": "At this dose the method failed its check. With La, Al and Y, mean shifts from the blank were 0.165 V off, where predicting no shift gives 0.166, though the three came out in the measured order. From the stack with no layer, which wasn't the check's zero, they were 0.05 V off. The measured values were interpolated or scaled from other doses, and the other elements and quantities are unchecked at this one. No measured shift was compared for B.", "limits": "There is no silicon channel, gate metal or fixed charge, and the layer was put at the interface by hand. The potentials have no explicit long-range electrostatics. PET-MAD's energies favour large dipoles more than r²SCAN's do, so it probably exaggerates differences between layers. The slab's free faces can set its gap. The melt's height is fixed by an assumed volume for each oxide, which the added thickness mostly repeats.", "note": "This is one small glass. Its step scatters from glass to glass by 0.6 to 1.2 V, depending on the layer, so only the mean of many is a prediction. A state's shares are as the DFT code divides it among the atoms, and another division would give other shares.", "zero_of_the_shifts": "The blank only adds HfO₂ to HfO₂, which should shift nothing, yet its vacuum step lies 0.21 ± 0.05 V from that of the stack with no layer, for an unknown cause. So the zero of these shifts is unsure by about that much, and those from the blank were mostly more negative than the measured ones. This layer's mean shift is negative from the blank and positive from the stack with no layer, so the calculation doesn't show which way it moves a threshold.", "threshold_shift_of_all_cells_V": {"mean": -0.098, "standard_error": 0.08, "cells": 127, "mean_from_the_stack_with_no_layer": 0.111}, "r2SCAN": {"vacuum_step_hafnia_less_silica_eV": -0.974, "slab_gap_eV": 4.396, "highest_filled_state_shares": {"Si": 0.01, "O": 0.93, "Hf": 0.06, "B": 0.0}, "lowest_empty_state_shares": {"Si": 0.0, "O": 0.43, "Hf": 0.56, "B": 0.01}, "threshold_shift_V": -0.47, "largest_force_left_eV_per_angstrom": 0.056, "dopants": {"B": {"effective_coordination_number": 2.69, "oxygen_bond_angstrom": 1.345, "share_of_its_oxygens_on_Si": 0.0, "share_of_its_oxygens_on_Hf": 0.9}}, "Si_O_Si_bridges": 44, "oxygens_on_one_Si": 10, "O_O_bonds": 0}, "structure_from_the_learned_potentials": {"cell_angstrom": [10.5, 10.5, 28.0], "elements": "Si O O O O O O Si O Si O O Si O Si Si O O O O O O O Si O Si Si Si O Si O O Si O Si O O O Si Si O O O O O O Si Si O O O O O O Si Si O O O O O Si Si O O O O Si O Si O Si Hf O O Hf O O Hf Hf Hf O O Hf O O Hf O O O O O O Hf Hf O O Hf O O O O O O O O Hf O O Hf O O Hf Hf O O Hf O O O O O O Hf O Hf O O O Hf O O O Hf Hf Hf Hf O O O O O Hf Hf O O B O O B B O O B", "tags": "1110101010101110100110010101011000111110100101100001110011010011010000012111122211122211212122121112111211122212212212112221211112122121212122221111111111", "positions_angstrom": [[7.333, 3.906, 12.154], [2.606, 10.298, 11.52], [0.512, 5.2, 13.998], [4.388, 4.452, 6.331], [2.511, 7.608, 11.708], [7.135, 4.186, 6.264], [2.354, 2.441, 12.035], [8.097, 5.47, 6.639], [7.289, 2.288, 12.338], [2.338, 1.19, 6.075], [6.448, 1.25, 10.065], [5.652, 2.505, 7.708], [5.588, 7.279, 9.904], [7.051, 6.584, 10.06], [10.012, 5.052, 12.741], [0.326, 8.301, 8.7], [8.186, 8.237, 12.039], [5.387, 7.601, 8.308], [7.51, 8.94, 7.242], [6.793, 10.34, 12.397], [4.49, 7.946, 17.978], [2.685, 3.723, 8.043], [7.8, 0.941, 7.832], [1.462, 3.525, 11.187], [9.202, 10.196, 5.686], [6.315, 1.18, 11.678], [0.176, 9.542, 6.018], [2.906, 7.271, 17.44], [9.549, 5.746, 5.938], [3.268, 1.277, 11.34], [10.014, 6.411, 11.838], [5.148, 8.707, 6.047], [6.307, 1.23, 8.48], [0.181, 9.492, 7.632], [1.778, 8.941, 11.187], [3.465, 5.78, 13.117], [9.592, 8.068, 9.74], [4.421, 6.322, 10.504], [7.349, 5.166, 9.363], [5.132, 10.328, 6.303], [8.478, 4.62, 13.065], [1.743, 5.409, 6.103], [5.978, 4.854, 8.545], [2.271, 4.926, 10.979], [0.517, 6.892, 7.91], [3.408, 1.691, 9.765], [3.202, 6.143, 11.56], [0.481, 6.482, 6.336], [0.49, 7.967, 5.55], [2.345, 2.781, 5.618], [3.814, 0.568, 5.758], [5.725, 8.529, 10.936], [1.618, 8.744, 9.582], [0.052, 3.804, 11.869], [2.765, 4.144, 6.473], [6.256, 7.944, 6.978], [7.647, 4.139, 10.564], [5.882, 4.341, 12.709], [8.501, 5.274, 8.214], [4.733, 1.378, 12.008], [6.557, 0.323, 5.64], [7.849, 10.387, 6.571], [6.669, 8.745, 12.262], [0.279, 8.951, 11.848], [1.267, 0.123, 5.446], [1.081, 2.786, 9.782], [5.297, 0.058, 7.929], [2.272, 2.344, 8.788], [1.971, 1.234, 7.659], [5.749, 4.013, 7.154], [7.004, 6.656, 6.359], [9.6, 7.909, 11.367], [9.986, 2.202, 22.119], [2.022, 8.695, 17.086], [9.11, 5.64, 16.956], [0.313, 5.641, 18.412], [9.985, 0.498, 18.593], [3.588, 3.951, 22.546], [2.145, 7.45, 21.024], [4.736, 5.699, 22.112], [2.976, 3.897, 17.225], [6.457, 6.668, 16.519], [3.592, 7.233, 15.746], [9.984, 5.702, 22.128], [5.986, 5.7, 20.527], [6.028, 0.449, 22.493], [0.41, 2.317, 18.343], [3.257, 1.069, 16.63], [8.836, 7.453, 22.554], [3.523, 4.438, 15.33], [8.839, 0.458, 22.554], [4.368, 0.228, 18.515], [8.837, 3.95, 22.549], [4.734, 9.197, 22.118], [0.579, 9.152, 18.337], [0.735, 9.195, 20.542], [4.635, 10.021, 15.48], [8.225, 3.792, 16.895], [9.676, 3.89, 18.614], [0.779, 3.953, 22.492], [7.335, 0.146, 18.962], [6.899, 9.262, 16.733], [1.805, 4.023, 18.933], [3.263, 9.198, 20.73], [9.519, 9.299, 16.892], [7.09, 7.537, 18.855], [2.224, 6.003, 14.682], [8.515, 2.203, 20.73], [0.779, 0.452, 22.492], [7.401, 7.452, 21.021], [1.65, 5.896, 16.799], [3.587, 7.45, 22.545], [9.986, 9.201, 22.129], [5.698, 6.086, 18.327], [8.514, 9.204, 20.743], [3.26, 5.7, 20.729], [8.394, 0.449, 17.341], [0.742, 2.201, 20.537], [6.886, 2.131, 17.481], [6.033, 8.118, 13.624], [0.734, 5.704, 20.541], [3.266, 2.199, 20.736], [6.028, 3.956, 22.493], [5.367, 8.209, 15.469], [3.588, 0.448, 22.549], [5.779, 9.418, 18.523], [3.812, 5.722, 17.868], [2.025, 0.588, 18.67], [9.88, 7.463, 18.527], [7.402, 0.453, 21.026], [1.962, 7.239, 18.924], [8.513, 5.703, 20.74], [6.027, 7.446, 22.488], [8.378, 7.558, 17.029], [7.399, 3.953, 21.021], [5.191, 3.686, 14.46], [4.734, 2.2, 22.125], [6.74, 4.221, 18.433], [5.988, 2.206, 20.542], [4.713, 1.838, 14.908], [0.778, 7.452, 22.502], [5.988, 9.196, 20.535], [2.15, 3.95, 21.02], [2.151, 0.449, 21.022], [9.044, 7.564, 14.982], [4.676, 3.097, 17.92], [3.211, 0.584, 17.919], [9.313, 2.127, 16.662], [1.369, 2.877, 16.752], [6.004, 3.008, 18.02], [4.225, 0.804, 15.654], [1.017, 7.759, 14.526], [6.782, 3.976, 15.512], [10.276, 7.682, 14.727]]}, "structure_after_r2SCAN": {"cell_angstrom": [10.5, 10.5, 28.0], "elements": "Si O O O O O O Si O Si O O Si O Si Si O O O O O O O Si O Si Si Si O Si O O Si O Si O O O Si Si O O O O O O Si Si O O O O O O Si Si O O O O O Si Si O O O O Si O Si O Si Hf O O Hf O O Hf Hf Hf O O Hf O O Hf O O O O O O Hf Hf O O Hf O O O O O O O O Hf O O Hf O O Hf Hf O O Hf O O O O O O Hf O Hf O O O Hf O O O Hf Hf Hf Hf O O O O O Hf Hf O O B O O B B O O B", "tags": "1110101010101110100110010101011000111110100101100001110011010011010000012111122211122211212122121112111211122212212212112221211112122121212122221111111111", "positions_angstrom": [[7.326, 4.076, 12.119], [2.5, 10.317, 11.537], [0.497, 5.643, 13.859], [4.388, 4.452, 6.331], [2.336, 7.62, 11.92], [7.135, 4.186, 6.264], [2.384, 2.484, 12.021], [8.097, 5.47, 6.639], [7.13, 2.485, 12.384], [2.338, 1.19, 6.075], [6.433, 1.398, 10.051], [5.652, 2.505, 7.708], [5.576, 7.368, 9.9], [6.99, 6.589, 10.08], [10.009, 5.206, 12.664], [0.326, 8.301, 8.7], [8.091, 8.224, 11.998], [5.387, 7.601, 8.308], [7.51, 8.94, 7.242], [6.986, 10.497, 12.248], [4.288, 8.819, 17.646], [2.685, 3.723, 8.043], [7.8, 0.941, 7.832], [1.48, 3.572, 11.198], [9.202, 10.196, 5.686], [6.299, 1.311, 11.662], [0.176, 9.542, 6.018], [2.668, 8.1, 17.183], [9.549, 5.746, 5.938], [3.24, 1.267, 11.345], [9.924, 6.436, 11.597], [5.148, 8.707, 6.047], [6.307, 1.23, 8.48], [0.181, 9.492, 7.632], [1.667, 8.962, 11.237], [3.594, 5.914, 13.073], [9.506, 8.158, 9.642], [4.291, 6.544, 10.438], [7.346, 5.19, 9.359], [5.132, 10.328, 6.303], [8.5, 4.731, 13.05], [1.743, 5.409, 6.103], [5.978, 4.854, 8.545], [2.287, 4.984, 10.992], [0.517, 6.892, 7.91], [3.386, 1.663, 9.766], [3.174, 6.231, 11.54], [0.481, 6.482, 6.336], [0.49, 7.967, 5.55], [2.345, 2.781, 5.618], [3.814, 0.568, 5.758], [5.732, 8.667, 10.863], [1.608, 8.648, 9.641], [0.115, 3.887, 11.949], [2.765, 4.144, 6.473], [6.256, 7.944, 6.978], [7.749, 4.184, 10.541], [5.904, 4.724, 12.472], [8.501, 5.274, 8.214], [4.71, 1.259, 11.994], [6.557, 0.323, 5.64], [7.849, 10.387, 6.571], [6.651, 8.929, 12.197], [0.132, 9.015, 11.771], [1.267, 0.123, 5.446], [1.095, 2.833, 9.792], [5.297, 0.058, 7.929], [2.272, 2.344, 8.788], [1.971, 1.234, 7.659], [5.749, 4.013, 7.154], [7.004, 6.656, 6.359], [9.48, 7.954, 11.258], [9.736, 3.089, 21.907], [1.795, 9.531, 16.818], [8.924, 6.517, 16.725], [0.091, 6.511, 18.192], [9.746, 1.364, 18.39], [3.338, 4.838, 22.334], [1.895, 8.336, 20.812], [4.486, 6.586, 21.9], [2.804, 4.689, 17.138], [6.274, 7.489, 16.354], [3.377, 8.015, 15.474], [9.734, 6.588, 21.916], [5.736, 6.587, 20.315], [5.778, 1.336, 22.281], [0.158, 3.182, 18.134], [3.09, 1.891, 16.409], [8.586, 8.339, 22.342], [3.326, 5.22, 15.309], [8.589, 1.345, 22.342], [4.139, 1.053, 18.321], [8.587, 4.837, 22.337], [4.484, 10.084, 21.906], [0.381, 10.022, 18.099], [0.485, 10.082, 20.33], [4.444, 10.845, 15.198], [8.008, 4.679, 16.665], [9.445, 4.776, 18.387], [0.529, 4.84, 22.28], [7.099, 1.025, 18.739], [6.69, 10.101, 16.523], [1.546, 4.921, 18.742], [3.013, 10.085, 20.518], [9.313, 10.167, 16.683], [6.851, 8.407, 18.66], [2.102, 6.665, 14.475], [8.265, 3.089, 20.518], [0.529, 1.338, 22.28], [7.151, 8.338, 20.808], [1.448, 6.753, 16.57], [3.337, 8.336, 22.333], [9.736, 10.088, 21.917], [5.479, 6.928, 18.13], [8.264, 10.09, 20.531], [3.01, 6.587, 20.517], [8.181, 1.321, 17.122], [0.492, 3.087, 20.325], [6.694, 3.013, 17.284], [5.868, 8.537, 13.555], [0.484, 6.591, 20.328], [3.016, 3.085, 20.524], [5.778, 4.843, 22.28], [5.149, 9.005, 15.337], [3.338, 1.334, 22.336], [5.576, 10.272, 18.316], [3.588, 6.594, 17.693], [1.803, 1.429, 18.435], [9.664, 8.337, 18.326], [7.152, 1.339, 20.814], [1.74, 8.133, 18.692], [8.263, 6.59, 20.527], [5.777, 8.333, 22.276], [8.178, 8.428, 16.847], [7.149, 4.84, 20.808], [4.953, 4.535, 14.229], [4.484, 3.086, 21.913], [6.568, 5.093, 18.269], [5.738, 3.093, 20.33], [4.527, 2.681, 14.688], [0.528, 8.339, 22.29], [5.738, 10.082, 20.323], [1.9, 4.836, 20.808], [1.901, 1.335, 20.809], [8.837, 8.428, 14.799], [4.503, 3.951, 17.849], [3.002, 1.412, 17.697], [9.095, 3.009, 16.451], [1.214, 3.666, 16.597], [5.837, 3.872, 17.879], [4.042, 1.627, 15.415], [0.805, 8.348, 14.322], [6.518, 4.876, 15.33], [10.07, 8.421, 14.54]]}, "run_times": ["melt and quench of 2 cells with the learned potential PET-MAD, 64 runs (154 atoms): 2,157 to 5,452 s each on 4 vCPUs (AMD EPYC, Intel Xeon).", "r²SCAN relaxation, 128 runs (154 atoms): 102 to 802 s each on 16 vCPUs (AMD EPYC, Intel Xeon).", "HSE06 single point, 4 runs (154 atoms): 323 to 417 s each on 16 vCPUs (AMD EPYC)."]}